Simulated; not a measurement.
{"formula": "TeSe", "space_group": "Pmmn", "property": "band gap", "method": {"name": "HSE06, without phonons or spin–orbit coupling, but for the values that name the coupling", "program": "dft", "known_error": "In our tests HSE06 closed several narrow gaps, of up to 0.3 eV, and an optical one of 0.75 eV. A zero can also be false where the real crystal has a lower symmetry."}, "notes": ["The calculation keeps the crystal's symmetry, so it could miss a gap that needs orbitals or charges to order, or atoms to pair."], "caution": "The crystal's structure or ground state is in some doubt; see the notes after the results.", "values": {"band_gap_eV": 0.0, "band_gap_with_spin_orbit_eV": 0.0}, "measured": ["Measured on Se0.5Te0.5 (alloy, P3121): optical gap 0.75 eV (approximate, nominal composition, optical absorption)."], "structure": {"origin_choice": 2, "cell": {"a": 5.511, "b": 11.278, "c": 6.527}, "sites": [["Te", "2a", 0.25, 0.25, 0.0632], ["Te", "4e", 0.25, 0.5742, 0.2884], ["Se", "2b", 0.25, 0.75, 0.5325], ["Se", "4e", 0.25, 0.0809, 0.8077]], "relaxed_in": "r²SCAN+rVV10", "starting_structure": "a calculated one from the Alexandria database"}, "ground_state": {"method": "r²SCAN+rVV10", "program": "dft", "energy_above_hull_meV_per_atom": 131, "band_gap_eV": 0.0, "band_gap_with_spin_orbit_eV": 0.0, "magnetic_order": "none"}, "notes_on_the_results": {"notes": ["The valence and conduction bands overlap, by at least 0.14 eV.", "When HSE06 is made self-consistent with spin–orbit coupling, any gap is still under 0.05 eV.", "The remaining notes are on the crystal's structure and ground state.", "The crystal's relaxation moved far from the starting structure.", "Another structure of this formula, one from the Materials Project in space group P1, lies 129 meV per atom below the crystal.", "The ground state's bands, in r²SCAN+rVV10, touch or overlap only slightly, and that functional can close a real gap."]}, "run_times": {"this_property": ["HSE06 single point with band energies (12 atoms, 40 k-points, bands at 13 k-points): 71 s on 16 vCPUs (Intel Xeon).", "HSE06+SOC single point with band energies (12 atoms, 40 k-points, bands at 3 k-points): 10 min on 16 vCPUs (Intel Xeon).", "Together these used 3.0 vCPU-hours."]}}